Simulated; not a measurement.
{"formula": "LaYO2Te", "space_group": "I4mm", "property": "large polarons", "method": {"name": "r²SCAN, by Fröhlich's model and Feynman's solution of it, from the band masses, the Born charges and the vibrations at Γ", "program": "dft", "known_error": "In our tests on six simple semiconductors and halides, the electrons' coupling lay within 20% of the value that follows from measurements in five (listed by Devreese, arXiv:cond-mat/0004497) and was half of it in CuCl (whose measured phonon we took from memory), and holes, edges of d or f bands and compounds of Pb, Bi or Po weren't tested."}, "notes": ["Spin–orbit coupling is left out. Where an edge is made of the levels of Te, other than s levels, it can change that carrier's mass severalfold, and the other values change with the mass.", "Masses are in electron masses, at the polar phonons' energy from each band edge, and α is the Fröhlich coupling. The model leaves out short-range forces, which can trap a carrier whatever its α.", "Here k is in the reciprocal vectors of the cell that is given.", "The remaining notes are on the crystal's structure and ground state.", "The gap in r²SCAN is typically 20 to 30% too narrow, by our tests."], "caution": "Some of these results are doubtful; see the notes after them.", "structure": {"cell": {"a": 4.024, "c": 12.85}, "sites": [["La", "2a", 0, 0, 0], ["Y", "2a", 0, 0, 0.3224], ["O", "4b", 0, 0.5, 0.4023], ["Te", "2a", 0, 0, 0.6629]], "relaxed_in": "r²SCAN", "starting_structure": "a calculated one from the Alexandria database"}, "values": {"electron_frohlich_coupling": null, "electron_polaron_binding_meV": null, "electron_polaron_mass_m_e": null, "hole_frohlich_coupling": 2.09, "hole_polaron_binding_meV": 78, "hole_polaron_mass_m_e": 1.0, "mean_longitudinal_polar_phonon_meV": 36}, "ground_state": {"method": "r²SCAN", "program": "dft", "energy_above_hull_meV_per_atom": 21, "magnetic_order": "none"}, "notes_on_the_results": {"notes": ["ε∞ is 6.30 and ε₀ is 22.1, and 1/ε∞ − 1/ε₀, as a mean over directions, is 0.113. The longitudinal polar modes that screen most lie between 12 and 65 meV. One mean stands for them only roughly.", "Electrons, at the zone-boundary point k = (0.5, 0.5, 0.5): the conductivity mass is 3.7, and α uses ⟨√m⟩² = 6.5. Summed over the polar modes, α is 5.98, and with a mean phonon of 36 meV the length √(ħ/2mω) is 4.0 Å. The polaron is bound by 244 meV, and its mass is 140. With the band's anisotropy, the coupling is taken to add to the polaron's mass as α = 8.26 would in a round band. By direction and band, the masses run from about 2.5 to 160 or more, so one mass stands for them only roughly. The polaron's binding and mass are unsure, since so strongly coupled a carrier may well trap itself and hop, which a large polaron's model doesn't describe. None of these numbers for the electrons counts as a value, since in some directions their band turns back short of the energy at which its mass is fitted, which can make the conductivity mass several times too light.", "Holes, at a point near k = (0.38, 0, 0): the conductivity mass is 0.50, and α uses ⟨√m⟩² = 0.79. Summed over the polar modes, α is 2.09, and with a mean phonon of 36 meV the length √(ħ/2mω) is 11.6 Å. The polaron is bound by 77.5 meV, and its mass is 1.0. With the band's anisotropy, the coupling is taken to add to the polaron's mass as α = 3.20 would in a round band. By direction and band, the masses run from about 0.19 to 2.5 or more, so one mass stands for them only roughly. At 0.31 Å⁻¹ from this edge the band is still within 0.05 eV of it, where even the heaviest fitted mass would put it 0.15 eV away. So the band is flatter along that way than the model takes it to be, or has another valley there, and these carriers' values are rough."]}, "run_times": {"this_property": ["r²SCAN DFPT Γ-point phonons, permittivity and Born charges with their ground state (5 atoms, 147 k-points, further k-points of its own for the field's response): 41 s on 4 vCPUs (AMD EPYC).", "r²SCAN single point with band energies, 2 runs (5 atoms, 100 k-points): 6 s (bands at 49 k-points) and 14 s (bands at 98 k-points) on 4 vCPUs.", "Together these used 4.1 vCPU-minutes."]}}